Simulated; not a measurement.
{"formula": "Na3Fe2S4", "space_group": "Pnma", "property": "refractive index and optical absorption", "method": {"name": "r²SCAN by independent particles, moved to HSE06's gap, without excitons, local fields, phonons or spin–orbit coupling", "program": "dft", "known_error": "We have no test on magnets, and in our tests on 54 other crystals with direct gaps over 1.2 eV, it missed the refractive index measured below the gap by 3% on average."}, "notes": ["In a magnet one shift for all transitions is crude, and those within an ion's own shell, which colour many such crystals, are missing.", "HSE06 can open a false gap in a magnetic chalcogenide, pnictide or intermetallic compound of V, Cr, Fe, Co or Ni that is really a metal, or make a real gap far too wide: in one of our tests three times the measured one.", "The onsets share the error of HSE06's gap. In our tests on 44 magnetic insulators of 3d metals, HSE06 missed the measured gap, mostly an edge of absorption, by 0.7 eV on average, and was usually too wide.", "Coordinates of k are in the reciprocal axes of the conventional cell.", "The remaining notes are on the crystal's structure and ground state.", "A real form can lie above another if it is made at high pressure or temperature. DFT can also misrank two forms, as r²SCAN puts rutile above anatase, and hcp Co above bcc.", "r²SCAN can choose the wrong magnetic order, or give one to a crystal that really has none."], "caution": "The crystal's structure or ground state is in some doubt; see the notes after the results.", "structure": {"cell": {"a": 6.623, "b": 10.546, "c": 10.68}, "sites": [["Na", "4c", 0.0793, 0.25, 0.2343], ["Na", "8d", 0.0334, 0.086, 0.853], ["Fe", "8d", 0.0442, 0.1202, 0.5306], ["S", "4c", 0.2985, 0.25, 0.463], ["S", "4c", 0.3677, 0.25, 0.8398], ["S", "8d", 0.1671, 0.555, 0.6306]], "relaxed_in": "r²SCAN", "starting_structure": "a measured one from the Crystallography Open Database"}, "values": {"refractive_index_at_long_wavelengths": 2.21, "electronic_permittivity": 4.88, "refractive_index_at_589_nm": 2.39, "refractive_index_at_589_nm_by_polarisation": {"along a": 2.25, "along b": 2.66, "along c": 2.23}, "birefringence_at_long_wavelengths": 0.296, "birefringence_at_589_nm": 0.43, "abbe_number": null, "onset_of_direct_absorption_at_1_per_μm_eV": 2.76, "onset_above_band_gap_eV": 0.12, "onset_of_direct_absorption_at_10_per_μm_eV": 2.89, "direct_absorption_at_589_nm_per_μm": 0, "efficiency_of_an_ideal_solar_cell_0.5_μm_thick_by_direct_absorption_percent": 7.6}, "ground_state": {"method": "r²SCAN", "program": "dft", "energy_above_hull_meV_per_atom": 8, "magnetic_order": "antiferromagnetic"}, "notes_on_the_results": {"notes": ["Every transition is moved up by 1.32 eV, which makes the least direct gap 2.69 eV, as in HSE06. The band gap in HSE06 is 2.63 eV, and without phonons nothing is absorbed between the two.", "The transition across r²SCAN's least direct gap, at the zone-boundary point k = (0, 0.5, 0), is forbidden or nearly so: its Kane energy 2|p|²/m is under 0.01 eV. The first transition at that point whose mean Kane energy is 1 eV or more lies 1.92 eV higher.", "The polarisations' onsets lie close together: their spread, from where one reaches 1 per μm to where all do, is 0.05 eV.", "Up to 10 eV, the mean ε₂, smoothed by 0.1 eV, has 5 peaks, of which the lowest in energy and the most prominent are 5.7 at 3.5 eV, 5.6 at 3.9 eV, 3.6 at 4.5 eV and 3.7 at 5.7 eV.", "The mean index rises by 0.2164 from 656 to 486 nm, for an Abbe number of 6.4, which doesn't count, since the crystal absorbs at or near those wavelengths.", "Sunlight (AM1.5G) offers 4.7 mA/cm² above the band gap of 2.63 eV, of which a film 500 nm thick on a mirror, with no reflection at its front, absorbs 3.5 by direct transitions. With only the radiative loss of a perfect absorber with that gap, a film's efficiency would be 7.6%.", "The remaining notes are on the crystal's structure and ground state.", "The crystal lies 8 meV per atom above another structure of this formula, one from our own calculations in space group C2/c.", "Without a U, the gap in r²SCAN of a compound with moments on an open d shell can be several times too narrow."]}, "run_times": {"this_property": ["HSE06 single point with band energies (36 atoms, 8 k-points, bands at 4 k-points, spin-polarised): 54 s on 32 vCPUs (AMD EPYC).", "r²SCAN single point with independent-particle optics (36 atoms, 54 k-points, 348 bands, k·p interpolation between the k-points, spin-polarised): 3.4 min on 16 vCPUs (AMD EPYC).", "r²SCAN single point with independent-particle optics (36 atoms, 54 k-points, 1 k-point for the optics, 91 empty bands, spin-polarised): 2.1 min on 16 vCPUs (AMD EPYC).", "Together these used 2.0 vCPU-hours."]}}